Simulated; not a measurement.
{"property": "energy of a planar fault", "host": "Ti", "host_structure": "hcp", "fault": "inclusion of four cubically stacked layers on (0 0 0 1)", "series": ["The inclusion of four cubically stacked layers on (0 0 0 1) in hcp crystals", "Planar faults in hcp Ti"], "definition": "The energy is the excess over the perfect crystal, for each unit of the fault's area. The energy is the whole inclusion's, with both its faces.", "method": "r²SCAN, with plane waves and PAW, in a periodic cell of 12 atoms with no vacuum, and one fault in its 28 Å. The stacking defines the structure, so none was searched for. The atoms and the cell relaxed along the normal, keeping the threefold symmetry. The plane waves faded out smoothly about a cutoff of 360 eV, with Gaussian smearing of 0.2 eV, and energies are taken to zero width. It was relaxed on 21×21×3 (generalised) k-points, and its energy is on 38×38×4 (generalised). The DFT code's search for lower electronic states ran on each final structure, and included magnetic ones. PBEsol, RPBE and LDA repeated it as single points on r²SCAN's structures, at 330, 330 and 330 eV. The structures were scaled by 0.989 for PBEsol, 1.011 for RPBE and 0.976 for LDA, which brings the pure host to that functional's own volume. There is no spin–orbit coupling, and no vibration or temperature. Neighbours are listed out to 3.51 Å, or to 1.22 times the nearest one's distance if that is more.", "known_errors": "Against measured intrinsic faults in eight fcc metals, three of them from compilations, the median error was 7% (11 mJ/m²) in r²SCAN, 9% in PBEsol and 21% in RPBE. Other stackings weren't checked, nor any hcp metal but Co. Cells half as long again moved 14 faults' energies by 1.2 mJ/m² (0.5%) on average, and at most by 9 (2.5%). A metal's expansion is an estimate, corrected by the finer mesh's stress and a guessed stiffness, and can differ by 0.05 Å from its relaxed structure's.", "fault_energy_mJ_per_m2": {"r2SCAN": 653, "PBEsol": 572, "RPBE": 548, "LDA": 562}, "agreement": "The methods agree on the sign. They span 105, or 18% of their mean size.", "at_the_fault_r2SCAN": {"energy_for_each_cell_of_the_plane_meV": 304.1, "area_of_that_cell_ang2": 7.46, "on_the_coarser_mesh_mJ_per_m2": 653, "expansion_along_the_normal_ang": 0.16, "before_relaxing_mJ_per_m2": 670, "layers_by_cubic_or_hexagonal_stacking": "hhhhcccchhhh", "nearest_inequivalent_atoms": [{"element": "Ti", "height_ang": -3.54, "stacking": "cubic", "neighbours_ang": "3 Ti at 2.884, 3 Ti at 2.899, 6 Ti at 2.936"}, {"element": "Ti", "height_ang": -1.18, "stacking": "cubic", "neighbours_ang": "3 Ti at 2.899, 3 Ti at 2.911, 6 Ti at 2.936"}]}, "perfect_crystal_r2SCAN": {"space_group": "P6_3/mmc (194)", "unstrained_cell_to_which_the_indices_refer": {"a_ang": 2.936, "b_ang": 2.936, "c_ang": 4.639, "alpha": 90.0, "beta": 90.0, "gamma": 120.0}, "bulk_modulus_at_fixed_shape_and_sites_GPa": 117, "atoms": [{"element": "Ti", "neighbours_ang": "6 Ti at 2.873, 6 Ti at 2.936"}]}, "structure_r2SCAN": {"space_group": "R-3m (166)", "cell_ang": [[2.936, 0.0, 0.0], [1.468, 2.543, 0.0], [-1.468, 0.848, 27.992]], "atoms_ang": ["Ti 0.000 0.000 -0.081", "Ti 2.936 1.695 2.242", "Ti 1.468 2.543 4.555", "Ti 2.936 1.695 6.888", "Ti 1.468 2.543 9.222", "Ti 1.468 0.848 11.573", "Ti 0.000 1.695 13.940", "Ti 1.468 2.543 16.292", "Ti 1.468 0.848 18.625", "Ti 1.468 2.543 20.958", "Ti 1.468 0.848 23.271", "Ti 1.468 2.543 25.594"]}, "run_times": ["r²SCAN relaxation of the perfect crystal, in the DFT code (2 atoms): 17 s on 8 vCPUs (AMD EPYC).", "r²SCAN relaxation of a fault, with single points of it and of the perfect crystal, in the DFT code (12 atoms): 177 s on 16 vCPUs (AMD EPYC).", "PBEsol search for the perfect crystal's volume, in the DFT code (2 atoms): 5 s on 8 vCPUs (AMD EPYC).", "PBEsol single points on r²SCAN's structures, in the DFT code (12 atoms): 76 s on 16 vCPUs (AMD EPYC).", "RPBE search for the perfect crystal's volume, in the DFT code (2 atoms): 7 s on 8 vCPUs (AMD EPYC).", "RPBE single points on r²SCAN's structures, in the DFT code (12 atoms): 112 s on 16 vCPUs (Intel Xeon).", "LDA search for the perfect crystal's volume, in the DFT code (2 atoms): 5 s on 8 vCPUs (AMD EPYC).", "LDA single points on r²SCAN's structures, in the DFT code (12 atoms): 67 s on 16 vCPUs (AMD EPYC)."]}